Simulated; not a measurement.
{"material": "amorphous La₆₀Zr₄₀ oxynitride with 5% N", "nominal_atomic_percent": {"La": 22.57, "N": 3.12, "O": 59.27, "Zr": 15.05}, "how_its_cells_were_made": "The learned potential PET-MAD-S 1.6 cooled 6 melts of about 100 atoms (starting temperature 3900 to 4400 K) at 87 to 290 K/ps, with its pressure corrected to DFT's, to 45% of their starting temperature, and then to 300 K in a few ps. VASP, in r²SCAN+rVV10 without spin, then relaxed each glass's atoms and volume at 0 K. Springs kept the hot anions from pairing. So fast a quench leaves more disorder than a real glass has, and the composition may really crystallise or unmix.", "cell": "Number 4 of 6. One cell's values scatter about the glass's.", "atoms_in_the_cell": {"La": 21, "N": 3, "O": 57, "Zr": 15}, "structure": {"method": "A learned potential's quench, last relaxed in r²SCAN+rVV10 by our DFT code.", "cubic_cell_side_angstrom": 11.324, "positions_angstrom": {"La": [[5.91, 10.02, 10.91], [6.62, 4.36, 2.77], [9.83, 1.76, 1.53], [0.98, 1.7, 10.34], [3.04, 4.12, 2.47], [6.22, 3.64, 8.21], [10.25, 4.05, 8.33], [9.92, 10.39, 3.78], [8.18, 7.76, 1.7], [0.87, 7.14, 8.69], [0.1, 5.13, 0.59], [0.63, 6.51, 4.47], [4.96, 6.01, 11.19], [2.3, 0.26, 2.13], [5.87, 10.68, 3.15], [9.95, 9.94, 10.47], [4.31, 5.75, 5.27], [0.61, 2.78, 4.54], [7.75, 7.27, 8.9], [2.17, 9.65, 5.36], [2.65, 3.99, 8.21]], "N": [[4.48, 6.1, 2.47], [9.28, 7.46, 5.24], [2.85, 7.8, 9.76]], "O": [[2.13, 4.7, 4.65], [0.16, 0.81, 3.15], [9.53, 5.7, 10.32], [7.47, 1.63, 7.19], [7.61, 9.09, 3.51], [4.85, 0.59, 1.05], [5.81, 9.69, 5.38], [5.6, 7.91, 9.62], [2.98, 7.57, 4.49], [0.63, 2.5, 8.02], [1.29, 10.82, 8.84], [11.13, 10.38, 6.0], [6.98, 10.75, 8.79], [4.83, 0.7, 6.94], [3.17, 1.82, 9.32], [5.04, 3.68, 1.01], [0.37, 8.34, 10.84], [10.4, 6.77, 1.98], [10.7, 4.82, 5.83], [4.26, 4.21, 9.77], [1.75, 6.67, 1.97], [0.54, 7.88, 6.44], [10.55, 3.13, 10.98], [8.26, 3.63, 4.56], [2.05, 0.7, 6.51], [2.87, 1.85, 3.92], [8.3, 3.41, 1.37], [2.54, 2.33, 0.71], [0.86, 4.96, 9.44], [3.04, 6.27, 7.4], [4.84, 3.65, 4.07], [8.22, 5.18, 7.34], [3.83, 10.6, 9.96], [4.38, 3.55, 6.65], [8.55, 0.94, 3.32], [3.61, 10.11, 3.49], [6.97, 6.14, 4.48], [9.98, 9.46, 1.57], [8.42, 10.94, 5.69], [2.39, 9.19, 1.18], [8.0, 8.67, 10.88], [0.64, 8.98, 3.52], [0.29, 3.75, 2.46], [0.7, 11.15, 0.25], [3.52, 9.5, 7.33], [6.73, 5.26, 9.77], [10.23, 1.77, 5.94], [10.02, 8.28, 8.55], [5.7, 7.11, 6.77], [8.46, 0.42, 11.17], [8.36, 3.15, 9.36], [7.16, 5.81, 0.93], [5.36, 8.78, 1.54], [7.8, 8.87, 7.05], [6.1, 1.89, 9.89], [9.96, 0.5, 8.76], [6.17, 1.23, 4.74]], "Zr": [[6.68, 10.9, 6.77], [7.99, 1.12, 9.37], [8.27, 1.69, 5.2], [2.17, 9.53, 10.51], [0.4, 8.32, 1.62], [8.18, 4.45, 10.99], [7.1, 8.07, 5.29], [8.77, 5.39, 5.49], [3.56, 7.89, 2.53], [4.47, 2.19, 11.12], [4.19, 7.8, 8.12], [9.95, 8.8, 6.63], [0.05, 0.64, 7.28], [3.29, 0.15, 8.12], [4.38, 2.06, 5.25]]}}, "density": {"method": "The volume that VASP's r²SCAN+rVV10 gave after the learned potential's quench.", "known_error": "It was 4% from the measured density (root mean square) in 45 oxide glasses and dense films.", "g_per_cm3": 5.99}, "thermal_conductivity": {"method": "Calculated by the harmonic theory of Allen and Feldman, in r²SCAN+rVV10 without spin, by our plane-wave PAW DFT code. That relaxed the cell's atoms again at its volume, to 0.003 eV/Å, and found its force constants by perturbation theory, at 500 eV and Γ. They were interpolated to 4×4×4 wavevectors, with the long-ranged forces of the Born charges. A mode's diffusivity sums its couplings to the others by the heat flux, and we gave that sum's delta function a Gaussian's standard deviation of 0.97 meV, which is four spacings of the lower half of the modes. The modes have Bose–Einstein statistics, and the structure is frozen at every temperature. Anharmonicity, the long free paths of sound waves, any electrons' heat and a film's interfaces are left out.", "known_error": "It usually reads low, and it failed its check on films. For about 55 bulk oxide glasses at room temperature, it gave a median 0.8 of the measured value, and 0.65 to 1.1 for eight in ten. About a quarter of those were measured as diffusivities, which we multiplied by our own heat capacities. For 19 oxide and nitride films the median was 0.8 too, but that range was 0.5 to 1.6, and it predicted the changes between one laboratory's films no better than assuming none. In–Zn and In–Ga–Zn oxides read 0.45 to 0.75, and no oxide of Hf or Zr could be checked. Other temperatures are nearly unchecked, and the cold values can be much lower still, as Si₃N₄'s was at 100 K.", "at_300_k_w_per_m_k": 0.784, "along_x_y_and_z_at_300_k_w_per_m_k": [0.801, 0.767, 0.783], "by_temperature_w_per_m_k": {"100 K": 0.43, "150 K": 0.577, "200 K": 0.675, "250 K": 0.74, "300 K": 0.784, "400 K": 0.835, "500 K": 0.862, "600 K": 0.878}}, "dielectric_response": {"method": "Perturbation theory in r²SCAN+rVV10 by our DFT code, on a shifted 2×2×2 mesh, with the ions' part from the harmonic modes at Γ. One soft mode can dominate that part in a cell.", "known_error": "These weren't themselves checked against measurements. In 356 oxide cells both constants were a median 2% above those of a method in VASP, whose static constant erred by about 25% against measured oxides. That one was 1.6 to 1.8 times too high for five of nine films with much La or Zr, and only 0.4 to 0.6 of the four highest measured constants, those of Nb₂O₅, SrTa₂O₆, LaLuO₃ and a bismuth borate.", "electronic_dielectric_constant": 4.58, "static_dielectric_constant": 24.8, "mean_born_charges_e": {"La": 4.16, "N": -3.12, "O": -2.65, "Zr": 4.86}}, "notes_on_the_results": {"remarks": ["2 of the 6 melts showed Bragg peaks at first, and ended amorphous only when cooled again, faster."]}, "run_times": ["r²SCAN+rVV10 relaxation, perturbation theory with a field and Allen–Feldman sums in our DFT code (96 atoms): 572 s on 16 vCPUs (AMD EPYC)."]}